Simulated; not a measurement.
{"formula": "Ba3CuIn", "space_group": "C2/m", "property": "Bader charges", "method": {"name": "r²SCAN, with Bader's analysis of the density", "program": "our DFT code", "known_error": "In our tests on over 100 crystals, our DFT code's and VASP's mean charges of an element differed by 0.01 e in the median, and by about 0.3 e at most, in perchlorates, where our DFT code's match a calculation with all the electrons."}, "notes": ["Sites are numbered by element in the order of the structure's list, and are given only where an element's atoms differ by 0.05 e or more.", "A Bader charge is not an oxidation state: in a salt it's usually smaller, and in an alloy it also counts how the atoms share the space.", "Our own script averages the atoms' charges, and gives any maximum of the density on a bond between two like atoms of a non-metal or metalloid to those atoms.", "Electrons between the atoms, as in an electride, count as an atom's unless the density has a maximum there.", "The remaining notes are on the crystal's structure and ground state.", "r²SCAN can give a metal moments that are too large, or that the real one lacks, and can choose the wrong order."], "values": {"mean_charges_e": {"Ba": 0.89, "Cu": -0.94, "In": -1.64}, "charges_of_unlike_sites_e": {"Ba1": 0.87, "Ba2": 1.08, "Ba3": 0.71}, "mean_basin_volumes_Å3": {"Ba": 41.0, "Cu": 31.2, "In": 59.0}, "electrons_outside_the_atoms_per_formula_unit": 0.09}, "structure": {"cell": {"a": 19.42, "b": 4.447, "c": 10, "beta": 92.49}, "sites": [["Ba", "4i", 0.0392, 0, 0.3271], ["Ba", "4i", 0.2498, 0, 0.6987], ["Ba", "4i", 0.3911, 0, 0.0527], ["Cu", "4i", 0.2302, 0, 0.032], ["In", "4i", 0.3896, 0, 0.4164]], "relaxed_in": "r²SCAN", "starting_structure": "a calculated one from the Alexandria database"}, "ground_state": {"method": "r²SCAN", "program": "our DFT code", "energy_above_hull_meV_per_atom": 85, "magnetic_order": "ferromagnetic"}, "notes_on_the_results": {"notes": ["The density has maxima away from the nuclei, whose 0.09 electrons per formula unit belong to no atom."]}, "run_times": {"this_property": ["Our DFT code, r²SCAN single point with Bader charges (10 atoms, 240 k-points, spin-polarised): 9.7 min on 16 vCPUs (AMD EPYC)."]}}